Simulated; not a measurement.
{"formula": "CrGeON", "space_group": "P4/mmm", "property": "orbital make-up of the electronic states", "method": {"name": "r²SCAN, with Löwdin's projections of the states", "program": "our DFT code", "known_error": "In our tests on 61 crystals, our DFT code and VASP agreed within 0.05 eV on a centre and 1 point on a share nine times in ten, but another choice of orbitals often changes a share by 10 to 60% of itself, and typically moves a centre by 0.1 eV, or by 0.3 for an early metal's d and 0.7 for a metal's p."}, "notes": ["Our DFT code projects the states on free atoms' orbitals, made orthogonal by Löwdin's method, and our own script averages over energy, so counts and shares are approximate.", "A shell's centre is the mean energy of the middle 80% of its filled states, over all its element's atoms, and its marks are the means around their 10% and 90% points. Its count includes its share of the bonds, so a formally empty shell has one too.", "What a shell has below the lowest energy that is counted, as in the 2s bands of N, O and F, is left out, so its count can be short.", "Energies are from the Fermi level, and states are counted down to −12 eV, or −17 for Ge 4s. A shell may have gaps between its marks, so its centre is a mean and needn't be a level. Weight in a distant band can pull a mark far out, and the centre too.", "Densities of states are of both spins, and are converged to about 5%, except beside narrow peaks and in dips. Those at the Fermi level are averaged over about 0.1 eV, so beside a steep edge they take in its tail.", "The rest of the states lies in shells that aren't named, such as most elements' outer s, or in no orbital, as between the atoms. Most metals' empty p shells aren't projected on, so their neighbours' counts and shares take in part of that weight.", "The remaining notes are on the crystal's structure and ground state.", "r²SCAN can give a metal moments that are too large, or that the real one lacks, and can choose the wrong order."], "caution": "The crystal's structure or ground state is in some doubt; see the notes after the results.", "structure": {"cell": {"a": 3.144, "c": 4.319}, "sites": [["Cr", "1a", 0, 0, 0], ["Ge", "1d", 0.5, 0.5, 0.5], ["O", "1c", 0.5, 0.5, 0], ["N", "1b", 0, 0, 0.5]], "relaxed_in": "r²SCAN", "starting_structure": "a calculated one from the Open Quantum Materials Database"}, "values": {"filled_shells": {"Cr 3d": {"electrons_per_atom": 4.4, "centre_eV": -2.8, "lower_mark_eV": -6.6, "upper_mark_eV": -0.9}, "Ge 4s": {"electrons_per_atom": 1.4, "centre_eV": -6.85, "lower_mark_eV": -11.2, "upper_mark_eV": -0.8}, "Ge 4p": {"electrons_per_atom": 1.2, "centre_eV": -6.26, "lower_mark_eV": -9.1, "upper_mark_eV": -1.6}, "O 2p": {"electrons_per_atom": 5.0, "centre_eV": -6.55, "lower_mark_eV": -8.7, "upper_mark_eV": -3.8}, "N 2p": {"electrons_per_atom": 4.2, "centre_eV": -5.3, "lower_mark_eV": -9.0, "upper_mark_eV": -2.8}}, "states_at_the_fermi_level_per_eV_per_atom": 0.31, "mean_states_per_eV_per_atom_in_ranges_from_the_fermi_level": {"−1.5 to 0 eV": 0.27, "−0.3 to 0 eV": 0.29, "0 to 0.3 eV": 0.34, "0 to 1.5 eV": 0.33}, "shares_at_the_fermi_level_percent": {"Cr 3d": 37, "N 2p": 19, "Ge 4s": 18, "Ge 4p": 9, "O 2p": 9, "the rest": 8}, "states_at_the_fermi_level_per_eV_per_atom_of_its_element": {"Cr 3d": 0.46, "Ge 4s": 0.22, "Ge 4p": 0.12, "O 2p": 0.12, "N 2p": 0.24}}, "ground_state": {"method": "r²SCAN", "program": "our DFT code", "energy_above_hull_meV_per_atom": 745, "magnetic_order": "antiferromagnetic"}, "notes_on_the_results": {"notes": ["Within 1.5 eV of the Fermi level the density of states, per eV and atom and averaged over about 0.1 eV, is highest (0.47) at +0.75 eV. It stays above half of that from −1.18 to +1.23 eV. Within 1.5 eV of the Fermi level it is lowest (0.030) at the upper end of that range.", "The remaining notes are on the crystal's structure and ground state.", "The crystal's relaxation moved far from the starting structure."]}, "run_times": {"this_property": ["Our DFT code, r²SCAN single point with density of states (8 atoms, 9×9×9 k-mesh, 17×17×17 k-mesh for the density of states, spin-polarised): 13 s on 16 vCPUs (AMD EPYC)."]}}